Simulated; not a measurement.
{"formula": "Dy2OS2", "space_group": "Pnma", "property": "relaxed structure and formation energy", "method": {"name": "r²SCAN", "program": "our DFT code", "known_error": "On compounds of trivalent lanthanides with 4f in the core in our tests, it missed measured volumes by 1.5% and five formation enthalpies by 0.1 eV per atom on average. Its competing phases and elements may have used one too. Put on one zero, their energies agreed within 0.13 meV per atom in nine of ten, but about one magnetic run in fifty ended in another state."}, "notes": ["A learned potential took the relaxation's first steps, and DFT finished it. No distortion of lower symmetry was looked for, except any that an order of spins or orbitals brings, so the crystal may be unstable against one.", "The hull is built from a list of measured and predicted phases of these elements, in the same method. Most of those were relaxed by a learned potential and then loosely by DFT, which in a few left the potential's cell as it was.", "A label such as Dy1 counts that element's sites, in the structure's order.", "Dy is calculated as trivalent, with its 4f electrons held in the core, so their moment and levels are left out. Its PAW file is pslibrary's, regenerated with an added f projector that was set by agreement with VASP.", "Holding 4f in the core leaves false steps in formation energy from one lanthanide to the next. In our tests against measurement, and relative to La₂O₃, the sesquioxides in plain r²SCAN are bound too weakly by 0.4 eV for each Pr, 0.25 for Nd and 0.1 for Sm, and too strongly by up to 0.1 for Tb to Er and 0.2 for Tm. Gd's and Lu's, with 4f in the valence, are 0.15 and 0.2 too weak on that scale. The steps are smaller in alloys. The energy above the hull mostly cancels these steps. A frozen 4f shell overstates the lanthanides' contraction. In our r²SCAN tests against measured cells, insulators' volumes were typically 2% too large with Pr or Nd and 1 to 2% too small with Dy to Tm, against 0.5% too large with Y, La or Lu.", "The gap in r²SCAN is usually too narrow, but the 4f levels that are left out, above all Pr's and Tb's, can really lie inside a wide gap, and make the real one narrower still."], "values": {"formation_energy_eV_per_atom": -2.973, "energy_above_hull_meV_per_atom": 12, "band_gap_eV": 2.56, "gap_is_direct": true, "least_direct_gap_eV": 2.56, "density_g_per_cm3": 6.78, "volume_Å3_per_atom": 19.83, "magnetic_order_without_4f_moments": "none", "dimensions_of_bonding": 3, "is_polar": false, "nearest_neighbours_Å": {"Dy–O": 2.21, "Dy–S": 2.7}, "neighbours": {"Dy1": "3 O (2 at 2.26 and 1 at 2.27 Å) and 5 S (1 at 2.89, 2 at 2.95 and 2 at 3.09 Å) [1 more S at 3.84 Å]", "Dy2": "1 O at 2.21 Å and 5 S (2 at 2.70, 2 at 2.73 and 1 at 2.78 Å) [DyOS₅ octahedron, angles 81 to 106°]", "O": "4 Dy (1 at 2.21, 2 at 2.26 and 1 at 2.27 Å)", "S1": "5 Dy (2 at 2.73, 1 at 2.78 and 2 at 3.09 Å)", "S2": "5 Dy (2 at 2.70, 1 at 2.89 and 2 at 2.95 Å)"}, "shortest_distances_of_other_pairs_Å": {"Dy–Dy": 3.58}, "lowest_mixture_of_other_formulas": [{"formula": "Dy2O2S", "space_group": "P-3m1", "share_of_atoms": 0.5, "formation_energy_eV_per_atom": -3.559, "structure_is_from": "the Materials Project"}, {"formula": "Dy2S3", "space_group": "Ia-3", "share_of_atoms": 0.5, "formation_energy_eV_per_atom": -2.412, "structure_is_by_analogy": true}], "energy_above_that_mixture_meV_per_atom": 12}, "measured": ["Measured at an unlisted temperature: a = 15.427 Å, b = 3.801 Å and c = 6.745 Å (Schleid, Zeitschrift für anorganische und allgemeine Chemie 602, 39, 1991; COD 1534574). The relaxed volume is 0.3% larger. In the measured cell, the relaxed fractional coordinates put every atom within 0.03 Å of its measured place.", "Measured: volume 19.77 Å³/atom (diffraction)."], "structure": {"cell": {"a": 15.536, "b": 3.796, "c": 6.727}, "sites": [["Dy", "4c", 0.0408, 0.25, 0.2054], ["Dy", "4c", 0.1645, 0.25, 0.7557], ["O", "4c", 0.0307, 0.25, 0.8689], ["S", "4c", 0.3187, 0.25, 0.5454], ["S", "4c", 0.4004, 0.25, 0.0133]], "relaxed_in": "r²SCAN", "before_relaxation": {"source": "a measured one from the Crystallography Open Database", "space_group": "Pnma", "cell": {"a": 15.427, "b": 3.801, "c": 6.745}, "sites": [["Dy", "4c", 0.0417, 0.25, 0.2076], ["Dy", "4c", 0.166, 0.25, 0.7547], ["O", "4c", 0.0309, 0.25, 0.868], ["S", "4c", 0.3188, 0.25, 0.5456], ["S", "4c", 0.399, 0.25, 0.0113]]}}, "notes_on_the_results": {"notes": ["Through its 3 O and 5 S, Dy1 shares faces with 3 Dy, edges with 7 Dy, and corners with 6 Dy. Through its 1 O and 5 S, Dy2 shares a face with 1 Dy, edges with 5 Dy, and corners with 10 Dy (Dy–S–Dy 116 to 172°).", "The formation energy is relative to hcp Dy (taken without spin, though weak 5d moments would lower that metal by about 20 meV per atom in r²SCAN with 4f frozen), O₂ molecules and orthorhombic S₈.", "Another structure of this formula, a measured one (COD 1534578) in space group P2_1/c, lies 3 meV per atom below the crystal, which counts as a tie, and its volume is about 3% smaller.", "The relaxed crystal is itself among the listed phases, one from the Materials Project, and the Materials Project or the COD lists a sample in its space group.", "No moments survive from a start with parallel spins.", "The band gap is direct, at Γ."]}, "run_times": {"relaxation_and_ground_state": ["The learned potential PET-OMat, first guess at the structure, which DFT may not use (20 atoms): 8 s on 4 vCPUs (Intel Xeon).", "Our DFT code, r²SCAN single point, 2 runs (20 atoms): 22 s (24 k-points, spin-polarised) and 27 s (100 k-points) on 4 vCPUs (AMD EPYC).", "Our DFT code, r²SCAN relaxation (20 atoms, 24 k-points, 6 steps): 37 s on 4 vCPUs (AMD EPYC).", "Our DFT code, r²SCAN single point with band energies (20 atoms, 24 k-points, bands at 57 k-points): 16 s on 16 vCPUs (AMD EPYC).", "Our DFT code, r²SCAN single point with band energies (20 atoms, 24 k-points, bands at 4 k-points): 20 s on 4 vCPUs (AMD EPYC).", "Together these used 12 vCPU-minutes."]}}